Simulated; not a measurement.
{"formula": "CsYSe3O8", "space_group": "P-1", "property": "spin–orbit splittings at the band edges", "method": {"name": "r²SCAN with spin–orbit coupling", "program": "dft", "known_error": "In our tests on 11 semiconductors with no atom heavier than tellurium, r²SCAN's split-off energies were typically 5% under the measured ones (in Carrier and Wei, arXiv:cond-mat/0403409), while its gaps are usually too narrow, and its spin splittings have had only one test against measurement (Sakano et al., arXiv:1205.3005)."}, "notes": ["The bands, and so the gap, were made self-consistent with spin–orbit coupling, with no atom moved.", "The crystal has an inversion, which with time reversal keeps every level twofold, so no band's spins are split.", "Coordinates of k are in the reciprocal axes of the conventional cell.", "The remaining notes are on the crystal's structure and ground state.", "The gap in r²SCAN is typically 20 to 30% too narrow, by our tests."], "values": {"r²SCAN_gap_without_the_coupling_eV": 4.24, "r²SCAN_gap_with_the_coupling_eV": 4.23, "valence_top_at": "Γ", "conduction_bottom_at": "zone-boundary point k = (0.5, 0, 0)", "valence_spin_splitting_meV": 0, "valence_spin_splitting_coefficient_α_eV_Å": 0, "conduction_spin_splitting_meV": 0, "conduction_spin_splitting_coefficient_α_eV_Å": 0}, "structure": {"cell": {"a": 7.216, "b": 7.392, "c": 10.026, "alpha": 71.14, "beta": 71.73, "gamma": 65.13}, "sites": [["Cs", "2i", 0.1308, 0.1512, 0.5676], ["Y", "1a", 0, 0, 0], ["Y", "1h", 0.5, 0.5, 0.5], ["Se", "2i", 0.1158, 0.4955, 0.8238], ["Se", "2i", 0.4048, 0.9515, 0.1932], ["Se", "2i", 0.477, 0.3549, 0.1856], ["O", "2i", 0.0584, 0.2806, 0.8611], ["O", "2i", 0.1799, 0.5408, 0.6389], ["O", "2i", 0.1917, 0.9634, 0.1521], ["O", "2i", 0.2924, 0.8332, 0.8481], ["O", "2i", 0.3035, 0.2044, 0.2298], ["O", "2i", 0.3523, 0.4042, 0.8686], ["O", "2i", 0.3787, 0.8234, 0.3669], ["O", "2i", 0.4429, 0.3526, 0.3595]], "relaxed_in": "r²SCAN", "starting_structure": "a guess, made by putting other elements into another crystal's structure, and relaxing or resizing it with learned potentials"}, "ground_state": {"method": "r²SCAN", "program": "dft", "energy_above_hull_meV_per_atom": 0, "magnetic_order": "none"}, "notes_on_the_results": {"notes": ["Without the coupling, neither edge is a threefold level that lies clear of the other bands, so no split-off energy is given.", "The remaining notes are on the crystal's structure and ground state.", "The crystal's relaxation began in space group P1 with 26 atoms in the primitive cell, and ended within 0.03 Å of the higher symmetry of space group P-1."]}, "run_times": {"this_property": ["r²SCAN+SOC single point with band energies (26 atoms, 24 k-points, with a search for the band edges over many further k-points): 35 s on 16 vCPUs (Intel Xeon)."]}}